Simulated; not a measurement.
{"formula": "Zr3Zn", "space_group": "Pm-3n", "property": "surface energy and work function", "of": {"face": "(2 1 1)", "termination": "Zr, with ZrZn at 0.56 Å beneath it as cut"}, "method": {"name": "r²SCAN on a slab", "program": "dft", "known_error": "In our r²SCAN tests, work functions were 0.2 eV too low on average and up to 0.7 (37 faces of 16 crystals), and five elements' mean surface energies within 21% of measurement; compounds' are untested."}, "notes": ["The surface stress is rough: in our test on one face of a metal, it went from 0.8 to 1.9 N/m with the mesh and the thickness.", "The cut breaks 27.1 Zr–Zr (2.74 to 3.36 Å) and 21.7 Zr–Zn (3.07 Å) bonds per nm², for the two new faces together.", "The slab is bare and stoichiometric. A learned potential (PET-OMat) chose its cut and starting positions, from which r²SCAN relaxed it. A reconstruction may have been missed, and no other thickness was tried."], "values": {"surface_energy_J_per_m2": 1.74, "work_function_eV": 3.63, "tensile_surface_stress_averaged_over_directions_N_per_m": 1.8, "outer_atoms_move_out_from_slab_middle_A": {"Zr": -0.21}}, "structure": {"cell": {"a": 5.485}, "sites": [["Zr", "6c", 0.25, 0, 0.5], ["Zn", "2a", 0, 0, 0]], "relaxed_in": "r²SCAN", "starting_structure": "a calculated one from the Alexandria database", "slab": {"atoms": 40, "thickness_A": 11.2, "surface_cell": {"a": 7.76, "b": 9.5, "gamma": 90.0}}}, "ground_state": {"method": "r²SCAN", "program": "dft", "energy_above_hull_meV_per_atom": 37, "magnetic_order": "none"}, "run_times": {"this_property": ["The learned potential PET-OMat, first guess at the structure, which DFT may not use (8 atoms): 11 s on 4 vCPUs (AMD EPYC).", "The learned potential PET-OMat, screening and relaxations of candidate slabs, 3 runs (at most 112 atoms): from 38 s (1 face) to 2.5 min (8 faces) on 16 vCPUs (AMD EPYC), summing to 3.8 min.", "r²SCAN relaxation in a fixed cell, 5 runs (cell with vacuum): from 55 s (24 atoms, 49 k-points, 5 steps) to 67 s (24 atoms, 35 k-points, 6 steps) on 16 vCPUs (Intel Xeon), summing to 5.1 min.", "r²SCAN single point, 6 runs: from 19 s (16 atoms, 588 k-points) to 2.2 min (24 atoms, 100 k-points, cell with vacuum) on 16 vCPUs, summing to 6.1 min.", "r²SCAN single point, 3 runs (8 atoms): from 63 s (1,200 k-points) to 2.9 min (1,218 k-points) on 4 vCPUs (Intel Xeon), summing to 5.8 min.", "Together these used 4.4 vCPU-hours.", "These runs were for 5 cuts of its faces together."]}}